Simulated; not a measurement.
{"material": "amorphous HfSiO₄ on 4H-SiC", "family": "amorphous insulators on GaN and silicon carbide", "design": {"channel": "4H-SiC", "host": "Hf", "guest": "Si", "share": 0.5, "nitrogen": 0}, "what": "one cell of amorphous HfSiO₄", "formula": "Hf18O72Si18", "method": "Quenched from the melt with the learned potential PET-MAD, which also gave the vibrations, and relaxed with its cell in r²SCAN (our DFT code). The gap with vibrations is from one snapshot, so its difference from the gap at rest is noisy. A gap is at Γ. It passes over one filled level for every 20 anions, and up to as many empty ones that are spread over fewer than ten atoms. The optical permittivity is from r²SCAN in VASP.", "check_against_measurements": {"summary": "Barriers for holes were compared with 18 photoemission values from three groups, mostly of simple oxides on GaN. A change of insulator within one group's values was 0.63 eV off, against 1.03 eV for predicting no change, but among the metal oxides alone it was hardly better than predicting no change. Barriers for electrons failed the same check (1.6 eV off, no better than no change), and oxynitrides, the interface's own dipole and the other properties are unchecked.", "properties": {"barrier for holes": {"bar": "missed, with an error in a change of 0.63 eV, where 0.5 was allowed and predicting no change gives 1.03", "least_change_taken_as_resolved": "0.65 eV"}}, "failed": {"barrier for electrons": "an error in a change of 1.63 eV, against a bar of 0.50 and 1.60 for predicting no change"}}, "known_limit": "Against 12 measured cases on GaN and SiC, ten of this method's conduction edges were within about 0.8 eV, as often high as low. MgO's was about 3 eV too low, and that of an oxide of Al and Ti 1.5 eV too high. So a change in the barrier for electrons between insulators was no better than predicting none.", "caveats": ["By our own rule, a cell is partly crystallised if its cations' strongest Bragg peak is over half a perfect crystal's. Glassy ones have 0.15 to 0.4 of it, and some lie between.", "The hybrid's gaps of these glasses can miss those of real films by about 2 eV either way. Silica's is 9.9 eV against a measured 8.9 (Afanas'ev and Stesmans, 2000), and MgO's barriers on GaN are 2.3 eV for holes and 0.1 for electrons, against a measured 1.2 and 2.8 (Supardan and colleagues, 2019)."], "quench_ps": 13.8, "partly_crystallised": false, "density_g_cm3": 5.013, "optical_permittivity_zz": 2.86, "gap_ev": {"r2scan": 5.239, "hse06": 6.382, "dielectric_dependent_pbe0": 8.149, "dielectric_dependent_pbe0_with_vibrations": 8.159}, "cations": {"Hf": {"anions_around": 5.833, "median_bond_angstrom": 2.083}, "Si": {"anions_around": 4.0, "median_bond_angstrom": 1.623}}, "largest_force_left_ev_angstrom": 0.04, "structure_from_learned_potential": {"lattice_angstrom": [[11.715, 0.0, 0.0], [0.0, 11.715, 0.0], [0.0, 0.0, 11.715]], "sites_fractional": [["Si", 0.7747, 0.3859, 0.4431], ["O", 0.7746, 0.3145, 0.5586], ["O", 0.5317, 0.5741, 0.2897], ["Si", 0.1816, 0.4853, 0.1832], ["Hf", 0.7409, 0.853, 0.5303], ["Si", 0.9222, 0.7272, 0.9353], ["O", 0.8564, 0.1499, 0.1984], ["Si", 0.2938, 0.8432, 0.2239], ["Hf", 0.4791, 0.0251, 0.2433], ["O", 0.338, 0.1109, 0.2903], ["Hf", 0.0054, 0.3975, 0.9709], ["O", 0.1216, 0.7389, 0.4556], ["O", 0.5924, 0.8442, 0.6136], ["Hf", 0.2321, 0.2365, 0.2337], ["Hf", 0.7488, 0.1708, 0.638], ["Hf", 0.6015, 0.9195, 0.7609], ["Si", 0.7388, 0.5869, 0.5707], ["O", 0.6465, 0.3878, 0.3824], ["Hf", 0.7117, 0.5058, 0.0413], ["O", 0.3359, 0.2882, 0.108], ["O", 0.8063, 0.5167, 0.4698], ["O", 0.3003, 0.537, 0.1438], ["O", 0.6848, 0.0439, 0.5183], ["Si", 0.571, 0.1146, 0.4767], ["O", 0.8383, 0.3123, 0.3472], ["O", 0.7099, 0.8802, 0.0548], ["Hf", 0.3057, 0.7189, 0.8529], ["O", 0.7917, 0.6892, 0.9684], ["O", 0.3874, 0.7386, 0.25], ["O", 0.383, 0.6517, 0.7195], ["O", 0.1804, 0.6256, 0.9123], ["O", 0.0881, 0.181, 0.1796], ["O", 0.7134, 0.3729, 0.1437], ["O", 0.3997, 0.7131, 0.9885], ["Si", 0.6674, 0.0105, 0.0397], ["O", 0.609, 0.7917, 0.8749], ["O", 0.4367, 0.4359, 0.4438], ["O", 0.1467, 0.6582, 0.703], ["O", 0.8994, 0.0669, 0.8273], ["Hf", 0.4409, 0.6218, 0.1205], ["O", 0.5715, 0.2114, 0.5783], ["O", 0.3693, 0.9326, 0.1506], ["O", 0.2667, 0.8755, 0.7986], ["O", 0.268, 0.076, 0.6451], ["Si", 0.9012, 0.9362, 0.779], ["O", 0.3298, 0.3052, 0.6093], ["O", 0.2101, 0.4037, 0.2975], ["O", 0.4966, 0.906, 0.3518], ["O", 0.0917, 0.585, 0.2089], ["Hf", 0.5954, 0.1916, 0.8886], ["O", 0.4008, 0.6876, 0.4935], ["O", 0.2171, 0.2169, 0.4198], ["Hf", 0.266, 0.0473, 0.4524], ["O", 0.7573, 0.1086, 0.9881], ["O", 0.437, 0.0762, 0.4967], ["Si", 0.6603, 0.4297, 0.7588], ["O", 0.9702, 0.0472, 0.0445], ["O", 0.0675, 0.4566, 0.8245], ["O", 0.7816, 0.9105, 0.7145], ["O", 0.5473, 0.2499, 0.0435], ["O", 0.5026, 0.4674, 0.0625], ["O", 0.0033, 0.7177, 0.044], ["Hf", 0.5197, 0.7362, 0.384], ["O", 0.8788, 0.4874, 0.0208], ["O", 0.4871, 0.3493, 0.2461], ["O", 0.6022, 0.5992, 0.5318], ["O", 0.911, 0.9114, 0.4838], ["O", 0.6971, 0.2932, 0.7735], ["Si", 0.0904, 0.5928, 0.8109], ["Si", 0.6738, 0.7619, 0.9907], ["Si", 0.9805, 0.0025, 0.5682], ["Si", 0.8951, 0.1186, 0.9546], ["O", 0.0049, 0.9327, 0.6871], ["O", 0.0115, 0.9949, 0.2649], ["Hf", 0.2758, 0.3786, 0.4723], ["Si", 0.3125, 0.9488, 0.6914], ["O", 0.9653, 0.6481, 0.8333], ["Hf", 0.7249, 0.24, 0.2437], ["O", 0.5898, 0.1525, 0.3457], ["Hf", 0.046, 0.8691, 0.3725], ["O", 0.9332, 0.2494, 0.9478], ["O", 0.1228, 0.3992, 0.0926], ["O", 0.6811, 0.7818, 0.3933], ["Hf", 0.4494, 0.5484, 0.6006], ["O", 0.7454, 0.5114, 0.6877], ["O", 0.5346, 0.4439, 0.7034], ["Hf", 0.236, 0.7049, 0.5642], ["O", 0.6527, 0.0861, 0.7566], ["O", 0.6289, 0.0598, 0.1612], ["O", 0.0974, 0.0115, 0.4933], ["O", 0.9798, 0.7657, 0.2599], ["O", 0.4426, 0.9898, 0.7247], ["O", 0.6622, 0.4678, 0.8914], ["O", 0.9181, 0.8567, 0.8892], ["Si", 0.5286, 0.4433, 0.3385], ["O", 0.4513, 0.2208, 0.8194], ["O", 0.5692, 0.0212, 0.9434], ["O", 0.2632, 0.5261, 0.5508], ["Si", 0.4643, 0.3403, 0.1065], ["Si", 0.9809, 0.0925, 0.1776], ["Hf", 0.4175, 0.1755, 0.664], ["O", 0.9043, 0.1122, 0.5948], ["O", 0.2345, 0.9085, 0.3368], ["O", 0.1842, 0.7863, 0.1592], ["O", 0.6179, 0.6649, 0.0756], ["O", 0.2899, 0.8774, 0.5744], ["O", 0.7995, 0.7064, 0.5887], ["Si", 0.064, 0.7136, 0.1669]]}, "structure_after_r2scan": {"lattice_angstrom": [[11.453, -0.034, 0.007], [-0.034, 11.771, 0.268], [0.007, 0.268, 11.971]], "sites_fractional": [["Si", 0.7845, 0.3942, 0.4454], ["O", 0.7853, 0.317, 0.5576], ["O", 0.5334, 0.5738, 0.288], ["Si", 0.1749, 0.4856, 0.1876], ["Hf", 0.7355, 0.8553, 0.5351], ["Si", 0.9264, 0.7263, 0.9352], ["O", 0.8521, 0.166, 0.196], ["Si", 0.2907, 0.8444, 0.223], ["Hf", 0.4778, 0.0234, 0.247], ["O", 0.3344, 0.1082, 0.2916], ["Hf", 0.0071, 0.3928, 0.9736], ["O", 0.1113, 0.738, 0.4643], ["O", 0.5904, 0.8457, 0.6241], ["Hf", 0.2291, 0.2383, 0.2401], ["Hf", 0.7517, 0.1733, 0.6389], ["Hf", 0.6025, 0.9224, 0.7625], ["Si", 0.7412, 0.5876, 0.5703], ["O", 0.6527, 0.391, 0.3859], ["Hf", 0.7101, 0.5104, 0.032], ["O", 0.3389, 0.2928, 0.119], ["O", 0.8126, 0.5241, 0.4717], ["O", 0.2968, 0.538, 0.1477], ["O", 0.6888, 0.046, 0.5225], ["Si", 0.5763, 0.1181, 0.4744], ["O", 0.8519, 0.3299, 0.3488], ["O", 0.7153, 0.8787, 0.0441], ["Hf", 0.3128, 0.7107, 0.8465], ["O", 0.7906, 0.6881, 0.9619], ["O", 0.3879, 0.7393, 0.2461], ["O", 0.3875, 0.6425, 0.7153], ["O", 0.1846, 0.6197, 0.9115], ["O", 0.088, 0.175, 0.1828], ["O", 0.7169, 0.3868, 0.1463], ["O", 0.3989, 0.7113, 0.9855], ["Si", 0.6629, 0.0061, 0.0366], ["O", 0.6036, 0.7921, 0.8752], ["O", 0.4331, 0.4318, 0.4363], ["O", 0.1496, 0.6527, 0.7048], ["O", 0.9066, 0.0672, 0.8324], ["Hf", 0.4388, 0.6241, 0.1209], ["O", 0.5759, 0.2152, 0.5697], ["O", 0.3673, 0.9384, 0.1527], ["O", 0.2649, 0.8648, 0.7889], ["O", 0.2666, 0.0725, 0.6371], ["Si", 0.9079, 0.9407, 0.7811], ["O", 0.333, 0.3044, 0.606], ["O", 0.2039, 0.403, 0.3011], ["O", 0.4811, 0.902, 0.3567], ["O", 0.0852, 0.5848, 0.213], ["Hf", 0.5901, 0.1915, 0.8875], ["O", 0.3988, 0.6849, 0.4912], ["O", 0.2217, 0.2151, 0.4203], ["Hf", 0.2694, 0.0405, 0.4497], ["O", 0.7538, 0.1066, 0.9847], ["O", 0.4415, 0.0761, 0.4959], ["Si", 0.6631, 0.4277, 0.7588], ["O", 0.9634, 0.046, 0.0539], ["O", 0.0683, 0.4536, 0.828], ["O", 0.7844, 0.917, 0.7198], ["O", 0.5489, 0.2559, 0.0383], ["O", 0.5041, 0.4725, 0.0638], ["O", 0.0004, 0.7157, 0.0476], ["Hf", 0.517, 0.7318, 0.3805], ["O", 0.8802, 0.4861, 0.011], ["O", 0.5039, 0.3478, 0.2445], ["O", 0.6022, 0.5957, 0.5299], ["O", 0.9086, 0.9115, 0.4923], ["O", 0.7009, 0.2923, 0.7738], ["Si", 0.0922, 0.5891, 0.8136], ["Si", 0.6736, 0.7628, 0.9874], ["Si", 0.9825, 0.0027, 0.5675], ["Si", 0.8952, 0.1163, 0.9561], ["O", 0.0116, 0.9381, 0.6885], ["O", 0.9873, 0.997, 0.2739], ["Hf", 0.2687, 0.3773, 0.4727], ["Si", 0.3105, 0.9449, 0.6849], ["O", 0.9686, 0.6493, 0.8373], ["Hf", 0.731, 0.261, 0.2541], ["O", 0.5985, 0.1516, 0.3433], ["Hf", 0.0381, 0.868, 0.3744], ["O", 0.9352, 0.2465, 0.9483], ["O", 0.118, 0.3997, 0.1008], ["O", 0.6762, 0.791, 0.4002], ["Hf", 0.4463, 0.5404, 0.5993], ["O", 0.7507, 0.5085, 0.6853], ["O", 0.535, 0.4384, 0.7026], ["Hf", 0.2338, 0.7017, 0.5641], ["O", 0.646, 0.0913, 0.7542], ["O", 0.6231, 0.0404, 0.1571], ["O", 0.0977, 0.0101, 0.4876], ["O", 0.9801, 0.7683, 0.2602], ["O", 0.4403, 0.9886, 0.7228], ["O", 0.6611, 0.4656, 0.887], ["O", 0.9273, 0.8565, 0.8885], ["Si", 0.5309, 0.4423, 0.3368], ["O", 0.4454, 0.2159, 0.8131], ["O", 0.5632, 0.0211, 0.9415], ["O", 0.2599, 0.5233, 0.5491], ["Si", 0.4708, 0.3427, 0.1083], ["Si", 0.9721, 0.0948, 0.1809], ["Hf", 0.4206, 0.1717, 0.6604], ["O", 0.9079, 0.1127, 0.5933], ["O", 0.2254, 0.9027, 0.3325], ["O", 0.1846, 0.7859, 0.1557], ["O", 0.6184, 0.6664, 0.0751], ["O", 0.2912, 0.8768, 0.5701], ["O", 0.7986, 0.708, 0.5903], ["Si", 0.0614, 0.7148, 0.1686]]}, "run_times": ["r²SCAN and HSE06 on the channel's crystal in our DFT code (8 atoms): 8 s on 16 vCPUs (Intel Xeon).", "melt, quench and vibrations of the glass with PET-MAD, 6 runs (108 atoms): 848 to 2,033 s each on 4 vCPUs (AMD EPYC, Intel Xeon).", "r²SCAN relaxation of the glass in our DFT code, 6 runs (108 atoms): 125 to 521 s each on 16 vCPUs (AMD EPYC, Intel Xeon).", "levels of the glass in our DFT code, once with HSE06 and twice with dielectric-dependent PBE0, 6 runs (108 atoms): 339 to 556 s each on 16 vCPUs (AMD EPYC).", "melt and quench of the insulator on the channel with PET-MAD, 10 runs (282 atoms): 661 to 1,639 s each on 16 vCPUs (AMD EPYC, Intel Xeon).", "r²SCAN relaxation of the stack in our DFT code, 10 runs (378 atoms): 172 to 456 s each on 16 vCPUs (AMD EPYC, Intel Xeon)."]}